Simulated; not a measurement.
{"formula": "Tl2CuI2F2", "space_group": "P-1", "property": "electric field gradients and quadrupole couplings", "method": {"name": "r²SCAN+U+rVV10 (U = 3 eV on Cu)", "program": "dft", "known_error": "In our tests on 74 crystals, none a known magnet or with a U, 83 quadrupole couplings lay typically 10% from the measured ones, but small ones can be far off, and in four salts with nearly degenerate d orbitals Fe's Mössbauer splittings were mostly 1.6 to 3 times too large."}, "notes": ["The gradients are for atoms at rest. Vzz is the tensor's principal value of largest size. A coupling is the size of eQVzz/h, for the isotope's tabulated quadrupole moment Q (Stone, IAEA, INDC(NDS)-0833, 2021).", "Spin–orbit coupling is left out, which can move the gradients at and beside Tl and I. In our tests it moved some heavy elements' by next to nothing, and Bi's in Bi₂Se₃ by over half.", "We haven't compared a gradient at Tl with measurement, so the known error doesn't cover it.", "The gradients are those of the magnetic state, whose order, uneven filling of the orbitals or slight distortion can give a site a gradient or an asymmetry that the structure's symmetry forbids. Where it makes a site's atoms differ, the largest is given. An NQR line leaves out the hyperfine field of that order, which would split it.", "The remaining notes are on the crystal's structure and ground state.", "In our tests on five chlorides and bromides, the gap in r²SCAN with a U was up to 1.5 eV too narrow. We have tested no fluoride, whose gap may be several eV too narrow.", "With spin–orbit coupling a gap in r²SCAN+U+rVV10 is usually too narrow, so it needn't be nearer the real one than the gap without.", "r²SCAN+U+rVV10 can choose the wrong magnetic order, or give one to a crystal that really has none.", "Where Cu is beyond divalent, the gap and the moments can be false: r²SCAN with a U gave both to LaCuO₃, whose films are paramagnetic metals (Wang et al., arXiv:2504.07369, 2025)."], "caution": "Some of these results are doubtful; see the notes after them.", "values": {"sites": {"Tl": {"Vzz_1e21_V_per_m2": 4.89, "asymmetry": 0.94}, "Cu": {"Vzz_1e21_V_per_m2": -11.2, "asymmetry": 0.67, "Vzz_axis": "at 89° to its shortest bond (to F)", "isotope": "63Cu", "quadrupole_coupling_size_MHz": 59.5, "highest_NQR_line_MHz": 31.9}, "I": {"Vzz_1e21_V_per_m2": 26.2, "asymmetry": 0.29, "isotope": "127I", "quadrupole_coupling_size_MHz": 435, "highest_NQR_line_MHz": 128}, "F": {"Vzz_1e21_V_per_m2": 10.0, "asymmetry": 0.22}}}, "structure": {"cell": {"a": 4.298, "b": 6.598, "c": 7.054, "alpha": 99.85, "beta": 104.68, "gamma": 105.93}, "sites": [["Tl", "2i", 0.4378, 0.6294, 0.2605], ["Cu", "1a", 0, 0, 0], ["I", "2i", 0.226, 0.8225, 0.7067], ["F", "2i", 0.0948, 0.2648, 0.9279]], "relaxed_in": "r²SCAN+U+rVV10 (U = 3 eV on Cu)", "starting_structure": "a calculated one from the Alexandria database"}, "ground_state": {"method": "r²SCAN+U+rVV10", "program": "dft", "energy_above_hull_meV_per_atom": 42, "magnetic_order": "antiferromagnetic"}, "notes_on_the_results": {"notes": ["By Löwdin's projections, Cu's d orbitals hold 9.37 electrons, and dxy + dx²−y² − (dxz + dyz)/2 − dz² is −0.50, with z along the axis of Vzz. These counts move charge from anions to cations, so they compare only between sites with like neighbours, and to about 0.03 electron. A positive imbalance makes Vzz more positive, but uneven p orbitals, which aren't counted, often outweigh it.", "Where the asymmetry is near 1, Vzz's sign and axis say little.", "The remaining notes are on the crystal's structure and ground state.", "The electrons with a U may settle in several states, and this is the lowest that a search found in this cell."]}, "run_times": {"this_property": ["r²SCAN+U+rVV10 single point with electric field gradients (14 atoms, 140 k-points, spin-polarised): 46 s on 16 vCPUs (Intel Xeon).", "r²SCAN+U+rVV10 single point (14 atoms, 140 k-points, spin-polarised): 60 s on 16 vCPUs (Intel Xeon).", "Together these used 28 vCPU-minutes."]}}